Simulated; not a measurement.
{"formula": "YZrNi4", "space_group": "F-43m", "property": "orbital make-up of the electronic states", "method": {"name": "r²SCAN, with Löwdin's projections of the states", "program": "our DFT code", "known_error": "In our tests on 61 crystals, our DFT code and VASP agreed within 0.05 eV on a centre and 1 point on a share nine times in ten, but another choice of orbitals often changes a share by 10 to 60% of itself, and typically moves a centre by 0.1 eV, or by 0.3 for an early metal's d and 0.7 for a metal's p."}, "notes": ["Our DFT code projects the states on free atoms' orbitals, made orthogonal by Löwdin's method, and our own script averages over energy, so counts and shares are approximate.", "A shell's centre is the mean energy of the middle 80% of its filled states, over all its element's atoms, and its marks are the means around their 10% and 90% points. Its count includes its share of the bonds, so a formally empty shell has one too.", "Energies are from the Fermi level, and states are counted down to −12 eV, or −17 for Y 4d and Zr 4d. A shell may have gaps between its marks, so its centre is a mean and needn't be a level. Weight in a distant band can pull a mark far out, and the centre too.", "Densities of states are of both spins, and are converged to about 5%, except beside narrow peaks and in dips. Those at the Fermi level are averaged over about 0.1 eV, so beside a steep edge they take in its tail.", "The rest of the states lies in shells that aren't named, such as most elements' outer s, or in no orbital, as between the atoms. Most metals' empty p shells aren't projected on, so their neighbours' counts and shares take in part of that weight.", "The d shell of Y is wide enough to take in part of the neighbours' states, so its weight in the filled states and at the Fermi level can be too high."], "values": {"filled_shells": {"Y 4d": {"electrons_per_atom": 2.4, "centre_eV": -2.8, "lower_mark_eV": -4.9, "upper_mark_eV": -0.5}, "Zr 4d": {"electrons_per_atom": 3.1, "centre_eV": -2.6, "lower_mark_eV": -4.6, "upper_mark_eV": -0.6}, "Ni 3d": {"electrons_per_atom": 8.8, "centre_eV": -2.17, "lower_mark_eV": -3.5, "upper_mark_eV": -0.9}}, "states_at_the_fermi_level_per_eV_per_atom": 0.74, "mean_states_per_eV_per_atom_in_ranges_from_the_fermi_level": {"−1.5 to 0 eV": 1.42, "−0.3 to 0 eV": 0.6, "0 to 0.3 eV": 0.85, "0 to 1.5 eV": 1.11}, "shares_at_the_fermi_level_percent": {"Ni 3d": 45, "Zr 4d": 18, "Y 4d": 14, "the rest": 23}, "states_at_the_fermi_level_per_eV_per_atom_of_its_element": {"Y 4d": 0.63, "Zr 4d": 0.82, "Ni 3d": 0.5}}, "structure": {"cell": {"a": 7.016}, "sites": [["Y", "4a", 0, 0, 0], ["Zr", "4c", 0.25, 0.25, 0.25], ["Ni", "16e", 0.6246, 0.6246, 0.6246]], "relaxed_in": "r²SCAN", "starting_structure": "a calculated one from the Alexandria database"}, "ground_state": {"method": "r²SCAN", "program": "our DFT code", "energy_above_hull_meV_per_atom": 76, "magnetic_order": "none"}, "notes_on_the_results": {"notes": ["Within 1.5 eV of the Fermi level the density of states, per eV and atom and averaged over about 0.1 eV, is highest (3.30) at −1.40 eV. It stays above half of that from −1.58 to −1.02 eV, which reaches beyond those 1.5 eV. Within 1.5 eV of the Fermi level it is lowest (0.48) at −0.25 eV."]}, "run_times": {"this_property": ["Our DFT code, r²SCAN single point with density of states (6 atoms, 9×9×9 k-mesh, 16×16×16 k-mesh for the density of states): 51 s on 4 vCPUs (Intel Xeon)."]}}